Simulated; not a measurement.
{"formula": "ScNi3Ge2", "space_group": "P6_3/mmc", "property": "relaxed structure and formation energy", "method": {"name": "r²SCAN", "program": "dft", "known_error": "On alloys and other crystals with few anions or none in our tests, it missed measured formation enthalpies by 0.05 eV per atom and volumes by 1.5% on average. Its competing phases and elements may have used any of our builds. Put on one zero, their energies agreed within 0.13 meV per atom in nine of ten, but about one magnetic run in fifty ended in another state."}, "notes": ["The hull is built from a list of measured and predicted phases of these elements, in the same method. Most of those were relaxed by a learned potential and then loosely by DFT, which in a few left the potential's cell as it was.", "In our tests the cohesive energies of 22 transition metals missed by 0.4 eV per atom on average, and a compound carries its elements' errors in proportion.", "The states at the Fermi level are averaged over about 0.1 eV.", "A label such as Ni1 counts that element's sites, in the structure's order.", "The formation energy is relative to hcp Sc (ferromagnetic in r²SCAN, unlike the real metal; the moments lower that metal by about 40 meV per Sc atom), ferromagnetic fcc Ni and diamond Ge."], "values": {"formation_energy_eV_per_atom": -0.535, "energy_above_hull_meV_per_atom": 40, "cohesive_energy_eV_per_atom": 4.83, "band_gap_eV": 0.0, "states_at_fermi_level_per_eV_per_atom": 0.56, "unenhanced_sommerfeld_coefficient_mJ_per_K2_per_mol_of_atoms": 1.31, "density_g_per_cm3": 7.33, "volume_Å3_per_atom": 13.83, "magnetic_order": "none", "dimensions_of_bonding": 3, "is_polar": false, "nearest_neighbours_Å": {"Ni–Ge": 2.31, "Ni–Ni": 2.52, "Sc–Ge": 2.84}, "neighbours": {"Sc": "6 Ge at 2.84 Å and 8 Ni (6 at 3.04 and 2 at 3.05 Å)", "Ni1": "6 Ni at 2.52 Å, 6 Ge at 2.66 Å and 2 Sc at 3.05 Å", "Ni2": "4 Ge (3 at 2.31 and 1 at 2.42 Å), 3 Ni at 2.52 Å and 3 Sc at 3.04 Å", "Ge": "7 Ni (3 at 2.31, 1 at 2.42 and 3 at 2.66 Å) and 3 Sc at 2.84 Å"}, "shortest_distances_of_other_pairs_Å": {"Ge–Ge": 3.37, "Sc–Sc": 3.96}, "lowest_mixture_of_other_formulas": [{"formula": "Sc2Ni12Ge7", "space_group": "P-6", "share_of_atoms": 0.38, "formation_energy_eV_per_atom": -0.451, "structure_is_from": "Alexandria"}, {"formula": "Sc6Ni18Ge11", "space_group": "Immm", "share_of_atoms": 0.38, "formation_energy_eV_per_atom": -0.58, "structure_is_from": "the Materials Project"}, {"formula": "Sc3Ni4Ge4", "space_group": "Immm", "share_of_atoms": 0.239, "formation_energy_eV_per_atom": -0.764, "structure_is_from": "the Materials Project"}], "energy_above_that_mixture_meV_per_atom": 40}, "structure": {"cell": {"a": 3.962, "c": 12.212}, "sites": [["Sc", "2b", 0, 0, 0.25], ["Ni", "2a", 0, 0, 0], ["Ni", "4f", "1/3", "2/3", 0.0863], ["Ge", "4f", "1/3", "2/3", 0.6118]], "relaxed_in": "r²SCAN", "before_relaxation": {"source": "a guess, made by putting other elements into a known structure and scaling its cell", "space_group": "P6_3/mmc", "cell": {"a": 3.87, "c": 12.998}, "sites": [["Sc", "2b", 0, 0, 0.25], ["Ni", "2a", 0, 0, 0], ["Ni", "4f", "1/3", "2/3", 0.0753], ["Ge", "4f", "1/3", "2/3", 0.6006]]}}, "notes_on_the_results": {"notes": ["DFT reaches this structure both by itself and after a learned potential has taken the relaxation's first steps. No distortion of lower symmetry was looked for, except any that an order of spins or orbitals brings, so the crystal may be unstable against one.", "Another structure of this formula, one from Alexandria in space group C2/m, lies 32 meV per atom below the crystal. That structure has a formation energy of −0.568 eV per atom and 13.9 Å³ per atom, and is listed with 18 atoms in its primitive cell. On its own mesh of k-points, that structure's gap is zero in r²SCAN.", "No lower state came from starting with parallel or opposed spins."]}, "run_times": {"relaxation_and_ground_state": ["The learned potential PET-OMat, first guess at the structure, which DFT may not use (12 atoms): 12 s on 4 vCPUs (AMD EPYC).", "r²SCAN single point, 10 runs (12 atoms): from 15 s (243 k-points, light settings) to 35 s (243 k-points, spin-polarised, light settings) on 4 vCPUs (Intel Xeon), summing to 3.8 min.", "r²SCAN single point, 3 runs (24 atoms, spin-polarised, light settings): from 36 s (162 k-points) to 60 s (150 k-points) on 16 vCPUs (Intel Xeon), summing to 2.4 min.", "r²SCAN relaxation, 2 runs (12 atoms): 12 s (588 k-points, 4 steps) and 14 s (324 k-points, 7 steps) on 16 vCPUs (Intel Xeon).", "r²SCAN relaxation, 2 runs (12 atoms, 147 k-points): 15 s (2 steps) and 20 s (6 steps) on 4 vCPUs (Intel Xeon).", "r²SCAN single point with band energies (12 atoms, 400 k-points, bands at 152 k-points): 53 s on 16 vCPUs (Intel Xeon).", "Together these used 77 vCPU-minutes."]}}